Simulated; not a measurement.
{"series": "A metal's adatom takes a ligand from the terrace and desorbs (the metal and its face: Cu on Cu(100); the element that it takes: Br; its other ligands, which are O atoms: 0; the atoms of that element on the cell's terrace: 1)", "what_changes": "the atoms of that element that it already has", "about": "These values are gathered from the members' own records, and the series may have further members that aren't given here. A pair of members is compared in the methods that have both. The methods disagree on it if two put it in opposite orders, each by more than any stated margin, and it's otherwise too close to tell if one is within that margin. Signs are counted likewise. A percentage is null where the mean size is within the margin. Agreement between methods doesn't show that they're right.", "quantities": [{"quantity": "the barrier to the ligand's uptake, from the lowest earlier minimum, in eV", "methods_and_checks": ["Plane-wave PAW DFT on slabs in the DFT code, with no zero-point terms. A learned potential proposed the structures, r²SCAN+rVV10 converged them, and any other method is a single point on those. This sort of step hasn't been checked against measurements. In a related check of 14 measured bonds of H, O, Cl and I atoms to metals, r²SCAN+rVV10 overbound by a mean 12% (28% in the four with a halogen), where RPBE erred by 5%. RPBE has no dispersion term, so can put a state that dispersion binds, as it does a large adsorbed molecule, far too high. The methods' agreement is therefore also counted without it. Each member's path starts from just one arrangement. So a difference of several tenths of an eV, or as much as a barrier itself, may only reflect the side from which the ligand comes, or a missed path."], "members": [{"member": "0", "note": "The barrier counts from before a move of 2.4 Å to the path's start, whose own saddle wasn't located. ", "r²SCAN+rVV10": 0.22, "rev-vdW-DF2": 0.19, "RPBE": 0.16}, {"member": "1", "note": "Its own record lists a doubt. One of its adsorbed product's ligands still sits in a hollow of the terrace. The barrier counts from before a move of 1.0 Å to the path's start, whose own saddle wasn't located. ", "r²SCAN+rVV10": 0.17, "rev-vdW-DF2": 0.15, "RPBE": 0.14}], "agreement": {"margin": 0.03, "all methods but RPBE": {"on_each_member's_sign": {"agree": 2, "disagree": 0}, "on_each_pair's_order": {"agree": 1, "disagree": 0}}, "all methods": {"on_each_member's_sign": {"agree": 2, "disagree": 0}, "on_each_pair's_order": {"agree": 0, "disagree": 0, "too_close_to_tell": 1}}, "rev-vdW-DF2 against r²SCAN+rVV10": {"on_each_member's_sign": {"agree": 2, "disagree": 0}, "on_each_pair's_order": {"agree": 1, "disagree": 0}, "mean_difference": -0.025, "mean_absolute_difference_as_percent_of_the_mean_size": 12.8, "mean_absolute_difference_in_changes_between_members_as_percent_of_their_mean_size": 20.0}, "RPBE against r²SCAN+rVV10": {"on_each_member's_sign": {"agree": 2, "disagree": 0}, "on_each_pair's_order": {"agree": 0, "disagree": 0, "too_close_to_tell": 1}, "mean_difference": -0.045, "mean_absolute_difference_as_percent_of_the_mean_size": 23.1, "mean_absolute_difference_in_changes_between_members_as_percent_of_their_mean_size": 60.0}}}, {"quantity": "the reaction energy of the ligand's uptake, to the lowest adsorbed product found, in eV", "methods_and_checks": ["Plane-wave PAW DFT on slabs in the DFT code, with no zero-point terms. A learned potential proposed the structures, r²SCAN+rVV10 converged them, and any other method is a single point on those. This sort of step hasn't been checked against measurements. In a related check of 14 measured bonds of H, O, Cl and I atoms to metals, r²SCAN+rVV10 overbound by a mean 12% (28% in the four with a halogen), where RPBE erred by 5%. RPBE has no dispersion term, so can put a state that dispersion binds, as it does a large adsorbed molecule, far too high. The methods' agreement is therefore also counted without it."], "members": [{"member": "0", "r²SCAN+rVV10": 0.17, "rev-vdW-DF2": 0.16, "RPBE": 0.11}, {"member": "1", "note": "Its own record lists a doubt. One of its adsorbed product's ligands still sits in a hollow of the terrace.", "r²SCAN+rVV10": 0.09, "rev-vdW-DF2": 0.09, "RPBE": 0.1}], "agreement": {"margin": 0.03, "all methods but RPBE": {"on_each_member's_sign": {"agree": 2, "disagree": 0}, "on_each_pair's_order": {"agree": 1, "disagree": 0}}, "all methods": {"on_each_member's_sign": {"agree": 2, "disagree": 0}, "on_each_pair's_order": {"agree": 0, "disagree": 0, "too_close_to_tell": 1}}, "rev-vdW-DF2 against r²SCAN+rVV10": {"on_each_member's_sign": {"agree": 2, "disagree": 0}, "on_each_pair's_order": {"agree": 1, "disagree": 0}, "mean_difference": -0.005, "mean_absolute_difference_as_percent_of_the_mean_size": 3.8, "mean_absolute_difference_in_changes_between_members_as_percent_of_their_mean_size": 12.5}, "RPBE against r²SCAN+rVV10": {"on_each_member's_sign": {"agree": 2, "disagree": 0}, "on_each_pair's_order": {"agree": 0, "disagree": 0, "too_close_to_tell": 1}, "mean_difference": -0.025, "mean_absolute_difference_as_percent_of_the_mean_size": 26.9, "mean_absolute_difference_in_changes_between_members_as_percent_of_their_mean_size": 87.5}}}, {"quantity": "the desorption energy of the lowest adsorbed product found, in eV", "methods_and_checks": ["Plane-wave PAW DFT on slabs in the DFT code, with no zero-point terms. A learned potential proposed the structures, r²SCAN+rVV10 converged them, and any other method is a single point on those. This sort of step hasn't been checked against measurements. In a related check of 14 measured bonds of H, O, Cl and I atoms to metals, r²SCAN+rVV10 overbound by a mean 12% (28% in the four with a halogen), where RPBE erred by 5%. RPBE has no dispersion term, so can put a state that dispersion binds, as it does a large adsorbed molecule, far too high. The methods' agreement is therefore also counted without it."], "members": [{"member": "0", "r²SCAN+rVV10": 3.33, "rev-vdW-DF2": 2.75, "RPBE": 1.89}, {"member": "1", "note": "Its own record lists a doubt. One of its adsorbed product's ligands still sits in a hollow of the terrace.", "r²SCAN+rVV10": 3.96, "rev-vdW-DF2": 3.29, "RPBE": 2.03}], "agreement": {"margin": 0.03, "all methods but RPBE": {"on_each_member's_sign": {"agree": 2, "disagree": 0}, "on_each_pair's_order": {"agree": 1, "disagree": 0}}, "all methods": {"on_each_member's_sign": {"agree": 2, "disagree": 0}, "on_each_pair's_order": {"agree": 1, "disagree": 0}}, "rev-vdW-DF2 against r²SCAN+rVV10": {"on_each_member's_sign": {"agree": 2, "disagree": 0}, "on_each_pair's_order": {"agree": 1, "disagree": 0}, "mean_difference": -0.625, "mean_absolute_difference_as_percent_of_the_mean_size": 17.1, "mean_absolute_difference_in_changes_between_members_as_percent_of_their_mean_size": 14.3}, "RPBE against r²SCAN+rVV10": {"on_each_member's_sign": {"agree": 2, "disagree": 0}, "on_each_pair's_order": {"agree": 1, "disagree": 0}, "mean_difference": -1.69, "mean_absolute_difference_as_percent_of_the_mean_size": 46.2, "mean_absolute_difference_in_changes_between_members_as_percent_of_their_mean_size": 77.8}}}, {"quantity": "the reaction energy, to the product in the gas, in eV", "methods_and_checks": ["Plane-wave PAW DFT on slabs in the DFT code, with no zero-point terms. A learned potential proposed the structures, r²SCAN+rVV10 converged them, and any other method is a single point on those. This sort of step hasn't been checked against measurements. In a related check of 14 measured bonds of H, O, Cl and I atoms to metals, r²SCAN+rVV10 overbound by a mean 12% (28% in the four with a halogen), where RPBE erred by 5%. RPBE has no dispersion term, so can put a state that dispersion binds, as it does a large adsorbed molecule, far too high. The methods' agreement is therefore also counted without it."], "members": [{"member": "0", "r²SCAN+rVV10": 3.5, "rev-vdW-DF2": 2.91, "RPBE": 2.01}, {"member": "1", "note": "Its own record lists a doubt. One of its adsorbed product's ligands still sits in a hollow of the terrace.", "r²SCAN+rVV10": 4.04, "rev-vdW-DF2": 3.38, "RPBE": 2.13}], "agreement": {"margin": 0.03, "all methods but RPBE": {"on_each_member's_sign": {"agree": 2, "disagree": 0}, "on_each_pair's_order": {"agree": 1, "disagree": 0}}, "all methods": {"on_each_member's_sign": {"agree": 2, "disagree": 0}, "on_each_pair's_order": {"agree": 1, "disagree": 0}}, "rev-vdW-DF2 against r²SCAN+rVV10": {"on_each_member's_sign": {"agree": 2, "disagree": 0}, "on_each_pair's_order": {"agree": 1, "disagree": 0}, "mean_difference": -0.625, "mean_absolute_difference_as_percent_of_the_mean_size": 16.6, "mean_absolute_difference_in_changes_between_members_as_percent_of_their_mean_size": 13.0}, "RPBE against r²SCAN+rVV10": {"on_each_member's_sign": {"agree": 2, "disagree": 0}, "on_each_pair's_order": {"agree": 1, "disagree": 0}, "mean_difference": -1.7, "mean_absolute_difference_as_percent_of_the_mean_size": 45.1, "mean_absolute_difference_in_changes_between_members_as_percent_of_their_mean_size": 77.8}}}]}